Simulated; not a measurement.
{"formula": "LaRh3Sb", "space_group": "Cmcm", "property": "orbital make-up of the electronic states", "method": {"name": "r²SCAN, with Löwdin's projections of the states", "program": "our DFT code", "known_error": "In our tests on 61 crystals, our DFT code and VASP agreed within 0.05 eV on a centre and 1 point on a share nine times in ten, but another choice of orbitals often changes a share by 10 to 60% of itself, and typically moves a centre by 0.1 eV, or by 0.3 for an early metal's d and 0.7 for a metal's p."}, "notes": ["Our DFT code projects the states on free atoms' orbitals, made orthogonal by Löwdin's method, and our own script averages over energy, so counts and shares are approximate.", "A shell's centre is the mean energy of the middle 80% of its filled states, over all its element's atoms, and its marks are the means around their 10% and 90% points. Its count includes its share of the bonds, so a formally empty shell has one too.", "Energies are from the Fermi level, and states are counted down to −12 eV, or −17 for La 5d, Sb 5s and Sb 5p. A shell may have gaps between its marks, so its centre is a mean and needn't be a level. Weight in a distant band can pull a mark far out, and the centre too.", "Densities of states are of both spins, and are converged to about 5%, except beside narrow peaks and in dips. Those at the Fermi level are averaged over about 0.1 eV, so beside a steep edge they take in its tail.", "The rest of the states lies in shells that aren't named, such as most elements' outer s, or in no orbital, as between the atoms. Most metals' empty p shells aren't projected on, so their neighbours' counts and shares take in part of that weight.", "The d shell of La is wide enough to take in part of the neighbours' states, so its weight in the filled states and at the Fermi level can be too high.", "The f shell of La is empty in the free atom, so its count is mixed in from other states, and its weight in the filled states and at the Fermi level depends much on the projection.", "These states are calculated without spin–orbit coupling, which would split Sb 5p."], "structure": {"cell": {"a": 6.051, "b": 12.401, "c": 5.121}, "sites": [["La", "4c", 0, 0.4038, 0.25], ["Rh", "4a", 0, 0, 0], ["Rh", "8g", 0.2186, 0.1627, 0.25], ["Sb", "4c", 0, 0.8146, 0.25]], "relaxed_in": "r²SCAN", "starting_structure": "a calculated one from the Alexandria database"}, "values": {"filled_shells": {"La 5d": {"electrons_per_atom": 2.1, "centre_eV": -2.57, "lower_mark_eV": -6.3, "upper_mark_eV": -0.6}, "La 4f": {"electrons_per_atom": 0.2, "centre_eV": -1.75, "lower_mark_eV": -4.1, "upper_mark_eV": -0.3}, "Rh 4d": {"electrons_per_atom": 8.4, "centre_eV": -2.47, "lower_mark_eV": -4.6, "upper_mark_eV": -0.9}, "Sb 5s": {"electrons_per_atom": 1.4, "centre_eV": -10.56, "lower_mark_eV": -11.1, "upper_mark_eV": -5.7}, "Sb 5p": {"electrons_per_atom": 3.1, "centre_eV": -4.42, "lower_mark_eV": -5.9, "upper_mark_eV": -1.4}}, "states_at_the_fermi_level_per_eV_per_atom": 0.61, "mean_states_per_eV_per_atom_in_ranges_from_the_fermi_level": {"−1.5 to 0 eV": 1.12, "−0.3 to 0 eV": 0.66, "0 to 0.3 eV": 0.45, "0 to 1.5 eV": 0.63}, "shares_at_the_fermi_level_percent": {"Rh 4d": 61, "La 5d": 11, "Sb 5p": 9, "La 4f": 2, "Sb 5s": 2, "the rest": 15}, "states_at_the_fermi_level_per_eV_per_atom_of_its_element": {"La 5d": 0.35, "La 4f": 0.07, "Rh 4d": 0.62, "Sb 5s": 0.053, "Sb 5p": 0.26}}, "ground_state": {"method": "r²SCAN", "program": "our DFT code", "energy_above_hull_meV_per_atom": 73, "magnetic_order": "none"}, "notes_on_the_results": {"notes": ["Within 1.5 eV of the Fermi level the density of states, per eV and atom and averaged over about 0.1 eV, is highest (2.38) at the lower end of that range. Within 1.5 eV of the Fermi level it is lowest (0.24) at +0.45 eV."]}, "run_times": {"this_property": ["Our DFT code, r²SCAN single point with density of states (10 atoms, 7×7×7 k-mesh, 1,872-point k-mesh for the density of states): 47 s on 16 vCPUs (Intel Xeon)."]}}